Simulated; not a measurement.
{"film": "amorphous In–Mg–Zn oxide (In:Mg:Zn = 3:1:2)", "defect": "one added H", "series": "Added H atoms in amorphous In–Mg–Zn oxide (In:Mg:Zn = 3:1:2), from site to site", "method": "Plane-wave PAW DFT in our DFT code, at the one k-point (¼, ¼, ¼) and at the film's own fixed lattice. r²SCAN found the structures, with the middle of a smooth cutoff at 330 eV in the searches and then at 540 eV. HSE06, DD-PBE0 and HISS are single points at those structures, at 510 eV. DD-PBE0 has 1/ε∞ = 0.265 of exact exchange, by the film's calculated ε∞, and HISS is a double range-separated hybrid. An even number of electrons was relaxed without spin, and then tested for a lower magnetic state in r²SCAN, but in the hybrids only at saddles with a narrow gap. \"HSE06, relaxed\" is no single point, but has each structure converged again in HSE06. At each charge DFT relaxed starting structures about the site, and for a full shell that stayed there a learned potential proposed more. The lowest form at the site was taken, which needn't be the lowest in the cell. Where hops were searched, it then settled, step by step, into any lower minimum that it reaches with its electrons kept, either over less than 0.2 eV or, if that minimum is no hop away, by a way no higher than its lowest hop. Values are for the settled form unless they say otherwise. H was searched throughout one sphere, of radius 3.5 Å about an O, so its forms lie at different places. At +1 it's a hydroxyl. At −1 it was searched as H⁻ on metal, and separately as a hydroxyl beside two electrons that metals trap within 4.2 Å of the H, and a level takes the lower of those in each method unless it says otherwise. That second search mostly began by drawing two metals together as the O between them made way, or by making room for a lone pair on any Sn, Sb or Ge. It had no learned potential, hops or settling, so how fast its form arises is unknown, and charge 0 wasn't started from it. A hop moves an O or H by over 1.5 Å to another site, or changes what an H is bonded to. It keeps any trapped electrons at every minimum and saddle on its way, and in r²SCAN has a barrier back of at least 0.15 eV. Its barrier is r²SCAN's highest saddle over the start, with no zero-point energy or correction for images. Where it has several, those within 0.1 eV of that one were tested too, and some lower ones, as where its prefactor is large. Its rate adds the waiting time over any of them that lengthens the wait by a quarter or more in some method. An untested one may still be the slowest. A rate is along that one way, and counts no time in any minimum but the start. A hop's end may fall further. A single hop may be undone, so these aren't the activation energies of diffusion. Climbing-image nudged elastic bands (NEBs) ran towards the likeliest neighbouring minima. A saddle was sought at each hump, and any that converged was relaxed down both sides, until saddles, or NEBs with no hump, joined the two ends, or a few rounds had run. The lowest hops found are given, with each sort of end in turn. Rates are from harmonic transition-state theory with quantum modes and no thermal expansion, times Skodje and Truhlar's tunnelling factor for a parabolic barrier. A prefactor is one saddle's rate divided by exp(−barrier/kT), so it includes the zero-point energy, which the barrier leaves out. Every method's rate has r²SCAN's prefactor, in which any other mode within 15 cm⁻¹ of zero counts as 15. The modes are the whole cell's, at the lower cutoff. Structures and charges are r²SCAN's. A metal counts as bonded to O and to H within 2.65 and 2.45 Å for In, 2.65 and 2.45 Å for Mg and 2.5 and 2.25 Å for Zn. A bond to O is broken or made if it passes that by 0.15 Å on both sides. Coordinates are in Å from the O, the vacant site, the H or the middle of two H.", "film's_making": "The film is modelled by 6 cubic and periodic cells of 162 atoms, with no surface and no hydrogen of their own. They're fully oxidised (In at +3, Mg at +2, Zn at +2), so no cation dopes them, and they have no carriers. A learned potential cooled each from a melt, at 30 K/ps from 1,900 to 700 K, at no pressure. Its cations began mixed at random, and cells so small can't show whether they would separate. 1 more of this film's cells was dropped for beginning to crystallise. r²SCAN relaxed the cells to zero pressure, though a cube keeps a shear stress, mostly of 1 to 2 GPa, and aged them: it put a vacancy (neutral, and +2) or a proton at each O, or a hydride beside each metal atom, relaxed, undid that and relaxed again, and kept forms that were over 0.04 eV lower with no O–O or metal–metal bond. A wider search can still find lower ones. A sputtered or ALD film isn't made so, and its structure may differ.", "known_errors": "A random sample of defects was repeated, across some tens of amorphous oxides of In or Sn with various other cations. At the same structures, 55 r²SCAN barriers differed in VASP by 0.04 eV (root mean square; 5% of their mean). Against the RPA at the same structures, 227 barriers differed by 14% of their mean in r²SCAN, 8% in HSE06, 7% in DD-PBE0 and 18% in HISS (root mean squares). On average r²SCAN's were 7% lower, and HISS's 7% higher. The following tests are of the same methods in amorphous In–Ga–Zn oxides, and not in this film. At 34 sites r²SCAN's search was repeated with twice the effort and another seed. Of their 50 lowest barriers, 37 stayed within 0.05 eV. The rest moved by a median of 24%, and three several-fold, mostly as the defect began in another form. At the full cutoff and with opposite finite differences, 12 hops' r²SCAN prefactors moved by 0.08 of a decade (root mean square; 20%), but the harmonic approximation itself wasn't tested. Converged again in cells eight times as large, in r²SCAN at the lower cutoff, 61 barriers moved by 0.10 eV (root mean square; 12% of their mean), and most where the defect rearranges the film widely. Nine more had saddles whose filled level lay over r²SCAN's conduction edge or within 0.3 eV of it, and at least four of those ionised. Even with their electrons kept at the defect, the nine fell by 25% on average (17% in HSE06 at those structures), and two by over 75%. ", "lab_check": "Nothing that this method gives for defects in this film has been checked against measurements. Against six measured amorphous oxides with Sn or Mg, HSE06's gaps were on average 31% too narrow, and HISS's and DD-PBE0's 12 and 15% off (root mean squares). What follows is of the same method in oxides of In, Ga and Zn alone. We found no measurement of single hops in a film, or of H⁻'s, so only H⁺'s long-range diffusion was tested. For H⁺ in crystalline In₂O₃, HSE06's diffusivity at 450 °C was 6 times the measured one, within our bar of 30 times, but its activation energy was 44% (0.21 eV) too high, which misses our bar of 25%. In amorphous InGaZnO₄, HSE06's diffusivity (a geometric mean of eight cells) was off from four measured ones by a factor of 12 (from the logarithms' root mean square), within the bar of 30, being about 12 times too low at 100 °C and 19 times too high at 400. Its activation energy was 54% (0.44 eV) over the slope through those four, which misses the bar of 25%, and the other methods' were 46 to 68% over. The search was widened after the first comparison, in which HSE06 had a factor of 14 and 61%. The four are from one study, by way of a later paper's figure, of films rich in H whose ratio we took to be 1:1:1, and don't lie on one line: deuterium's slope up to 200 °C is 0.89 eV, and H's from 300 °C is 1.29. In crystalline ZnO, where we set no bar as measured slopes disagree, HSE06's diffusivity at 300 °C was about 85 times two measured ones, which traps may lower. Models of films' anneals and transistors' drift that were built on like calculations have missed their tests against measurements.", "cell": {"atoms": "In36 Mg12 Zn24 O90", "side_Å": 12.83, "film's_density_g/cm³": 5.93}, "site": "cell 6, site 144, an O that was chosen at random, apart from its cell's others", "charges": [{"charge": "+1", "start": {"hydrogen_is": "a hydroxyl", "hydrogen": [{"nearest_O_Å": 0.991, "next_O_Å": 1.71, "between_those_O_Å": 2.67, "nearest_O's_metals": "Zn at 2.03 Å (5 O), Zn at 2.10 Å (5 O), In at 2.30 Å (6 O)", "Bader_charge_e": 0.6}]}, "search": "20 relaxations at neighbouring places, 32 NEBs and 31 saddles", "hops": [{"hop": "the proton moves to another O", "saddles_on_the_way": 2, "at_the_highest": "a rearrangement on the way", "H_moves_Å": [3.67], "film's_change": {"furthest_move": "O by 0.84 Å", "move_over_0.5_Å": "1 O, 1 Mg and 1 Zn", "bonds_broken": "1 Zn–O", "bonds_made": "1 Mg–O"}, "saddle": {"its_unstable_mode_moves_most": "Mg", "hydrogen": [{"nearest_O_Å": 1.009, "next_O_Å": 1.62, "between_those_O_Å": 2.57, "nearest_O's_metals": "Zn at 2.10 Å (4 O), Mg at 2.11 Å (5 O), In at 2.16 Å (6 O), Mg at 2.40 Å (5 O)", "Bader_charge_e": 0.61}], "atoms_within_3.5_Å_of_the_moving_H_xyz": "H 0.00 0.00 0.00; O -0.29 0.24 0.93; O 1.08 -0.19 -1.19; Mg 1.54 -1.22 0.46; Mg -1.78 1.48 0.08; O -0.79 -2.34 0.05; In 0.54 1.63 -2.04; O -2.41 0.05 -1.19; In 0.56 1.67 2.31; Zn -1.67 -0.49 2.34; O -0.74 2.81 -0.88; Zn -2.51 -1.83 -0.68; Zn 0.21 -2.78 -1.54; O 1.41 -1.88 2.27; O -1.54 2.28 1.98", "imaginary_wavenumber_cm⁻¹": 96}, "end": {"hydrogen_is": "a hydroxyl", "hydrogen": [{"nearest_O_Å": 0.987, "next_O_Å": 1.91, "between_those_O_Å": 2.89, "nearest_O's_metals": "Mg at 2.06 Å (5 O), Mg at 2.09 Å (4 O), In at 2.17 Å (5 O)", "Bader_charge_e": 0.59}]}, "end_over_the_start_eV": {"r²SCAN": 0.07, "HSE06": 0.08, "DD-PBE0": 0.08, "HISS": 0.07, "HSE06, relaxed": 0.09}, "barrier_eV": {"r²SCAN": 0.61, "HSE06": 0.6, "DD-PBE0": 0.6, "HISS": 0.56, "HSE06, relaxed": 0.62}, "barrier's_range_across_methods": {"eV": 0.06, "percent_of_their_mean": 10}, "zero-point_change_eV": -0.02, "rates": {"100 °C": {"prefactor_THz": 5.0, "log10_of_the_rate_per_second": {"r²SCAN": 4.4, "HSE06": 4.5, "DD-PBE0": 4.6, "HISS": 5.1, "HSE06, relaxed": 4.3}, "range_in_decades": 0.8, "H's_rate_over_D's": 1.2}, "250 °C": {"prefactor_THz": 4.5, "log10_of_the_rate_per_second": {"r²SCAN": 6.7, "HSE06": 6.8, "DD-PBE0": 6.9, "HISS": 7.3, "HSE06, relaxed": 6.7}, "range_in_decades": 0.6, "H's_rate_over_D's": 1.2}, "400 °C": {"prefactor_THz": 4.2, "log10_of_the_rate_per_second": {"r²SCAN": 8.0, "HSE06": 8.1, "DD-PBE0": 8.1, "HISS": 8.4, "HSE06, relaxed": 8.0}, "range_in_decades": 0.5, "H's_rate_over_D's": 1.1}}}, {"hop": "the proton moves to another O", "saddles_on_the_way": 3, "at_the_highest": "H turns on its O", "H_moves_Å": [2.93], "film's_change": {"furthest_move": "Zn by 0.71 Å", "move_over_0.5_Å": "1 Zn and 1 Mg", "bonds_broken": "1 In–O and 1 Zn–O", "bonds_made": "1 In–O, 1 Mg–O and 1 Zn–O"}, "saddle": {"its_unstable_mode_moves_most": "H", "hydrogen": [{"nearest_O_Å": 0.963, "next_O_Å": 2.59, "between_those_O_Å": 3.35, "nearest_O's_metals": "Zn at 1.96 Å (4 O), In at 2.22 Å (6 O)", "Bader_charge_e": 0.5}], "atoms_within_3.5_Å_of_the_moving_H_xyz": "H 0.00 0.00 0.00; O -0.68 -0.12 0.67; Zn 1.23 -0.19 -1.73; Zn -2.24 0.42 -0.40; Mg 1.86 1.23 0.82; O 2.55 -0.43 -0.17; O -0.61 0.02 -2.57; In 0.31 -1.14 2.36; O 1.63 1.84 -1.11; O 0.36 2.46 1.40; O 1.07 -2.63 1.06; O -1.88 2.26 -0.84; O 1.89 0.30 2.60; O 1.31 -2.21 -1.99; Zn -1.01 1.71 2.69; Zn -1.88 -1.74 -2.31", "imaginary_wavenumber_cm⁻¹": 415}, "end": {"hydrogen_is": "a hydroxyl", "hydrogen": [{"nearest_O_Å": 0.988, "next_O_Å": 1.83, "between_those_O_Å": 2.66, "nearest_O's_metals": "In at 2.14 Å (6 O), In at 2.25 Å (6 O), In at 2.29 Å (6 O)", "Bader_charge_e": 0.59}]}, "end_over_the_start_eV": {"r²SCAN": 0.1, "HSE06": 0.08, "DD-PBE0": 0.08, "HISS": 0.04, "HSE06, relaxed": 0.11}, "barrier_eV": {"r²SCAN": 0.77, "HSE06": 0.78, "DD-PBE0": 0.78, "HISS": 0.75, "HSE06, relaxed": 0.8}, "barrier's_range_across_methods": {"eV": 0.05, "percent_of_their_mean": 6}, "zero-point_change_eV": -0.02, "rates": {"100 °C": {"prefactor_THz": 8.9, "log10_of_the_rate_per_second": {"r²SCAN": 2.5, "HSE06": 2.4, "DD-PBE0": 2.5, "HISS": 2.9, "HSE06, relaxed": 2.2}, "range_in_decades": 0.7, "H's_rate_over_D's": 1.6}, "250 °C": {"prefactor_THz": 8.9, "log10_of_the_rate_per_second": {"r²SCAN": 5.5, "HSE06": 5.4, "DD-PBE0": 5.5, "HISS": 5.8, "HSE06, relaxed": 5.3}, "range_in_decades": 0.5, "H's_rate_over_D's": 1.4}, "400 °C": {"prefactor_THz": 9.2, "log10_of_the_rate_per_second": {"r²SCAN": 7.2, "HSE06": 7.1, "DD-PBE0": 7.1, "HISS": 7.4, "HSE06, relaxed": 7.0}, "range_in_decades": 0.4, "H's_rate_over_D's": 1.3}}}, {"hop": "the proton moves to another O", "saddles_on_the_way": 1, "H_moves_Å": [1.5], "film's_change": {"furthest_move": "Zn by 1.05 Å", "move_over_0.5_Å": "3 Zn, 1 O, 2 In and 1 Mg", "bonds_broken": "1 In–O, 1 Mg–O and 3 Zn–O", "bonds_made": "1 In–O, 1 Mg–O and 4 Zn–O"}, "saddle": {"its_unstable_mode_moves_most": "H", "hydrogen": [{"nearest_O_Å": 1.242, "next_O_Å": 1.25, "between_those_O_Å": 2.49, "nearest_O's_metals": "Zn at 1.94 Å (4 O), Zn at 2.06 Å (5 O), Mg at 2.44 Å (5 O), In at 2.55 Å (6 O)", "Bader_charge_e": 0.6}], "atoms_within_3.5_Å_of_the_moving_H_xyz": "H 0.00 0.00 0.00; O 0.52 -1.06 0.38; O -0.60 0.95 -0.55; Zn -1.06 -1.86 -0.41; O 1.39 1.33 1.61; Mg 0.02 2.47 0.68; Zn 1.82 -1.43 -1.18; Zn -0.20 0.70 -2.53; O 2.56 0.60 -0.95; Mg 2.67 -0.05 0.96; O 0.28 -1.22 -2.62; Zn 0.01 0.66 2.90; O -2.73 -1.60 0.94; In -2.50 1.98 -1.11; O -1.90 1.08 2.59; O -2.27 -1.68 -1.95", "imaginary_wavenumber_cm⁻¹": 1131}, "end": {"hydrogen_is": "a hydroxyl", "hydrogen": [{"nearest_O_Å": 0.982, "next_O_Å": 1.9, "between_those_O_Å": 2.88, "nearest_O's_metals": "Mg at 2.09 Å (5 O), Zn at 2.14 Å (5 O), In at 2.24 Å (5 O)", "Bader_charge_e": 0.6}]}, "end_over_the_start_eV": {"r²SCAN": 0.52, "HSE06": 0.56, "DD-PBE0": 0.56, "HISS": 0.56, "HSE06, relaxed": 0.55}, "barrier_eV": {"r²SCAN": 0.88, "HSE06": 0.86, "DD-PBE0": 0.86, "HISS": 0.86, "HSE06, relaxed": 0.86}, "barrier's_range_across_methods": {"eV": 0.03, "percent_of_their_mean": 3}, "zero-point_change_eV": -0.1, "rates": {"100 °C": {"prefactor_THz": 650.0, "log10_of_the_rate_per_second": {"r²SCAN": 2.9, "HSE06": 3.3, "DD-PBE0": 3.2, "HISS": 3.2, "HSE06, relaxed": 3.2}, "range_in_decades": 0.4, "H's_rate_over_D's": 6.2}, "250 °C": {"prefactor_THz": 170.0, "log10_of_the_rate_per_second": {"r²SCAN": 5.7, "HSE06": 6.0, "DD-PBE0": 5.9, "HISS": 6.0, "HSE06, relaxed": 5.9}, "range_in_decades": 0.3, "H's_rate_over_D's": 3.3}, "400 °C": {"prefactor_THz": 90.0, "log10_of_the_rate_per_second": {"r²SCAN": 7.3, "HSE06": 7.6, "DD-PBE0": 7.5, "HISS": 7.5, "HSE06, relaxed": 7.5}, "range_in_decades": 0.2, "H's_rate_over_D's": 2.5}}}]}, {"charge": "−1", "start": {"hydrogen_is": "H on metal", "hydrogen": [{"nearest_O_Å": 2.529, "its_metals": "Zn at 1.80 Å (4 O), In at 2.02 Å (5 O), Mg at 2.28 Å (5 O)", "Bader_charge_e": -0.53}]}, "search": "61 relaxations at neighbouring places, 20 NEBs and 24 saddles", "ionising": "It can give electrons to the conduction band, as it becomes a hydroxyl. In r²SCAN the lowest such way found has its top 1.31 eV over the start. That is only an upper bound, and has no rate, since the band lies well over its true edge at this k-point.", "hops": [{"hop": "H moves among the metals", "saddles_on_the_way": 1, "H_moves_Å": [3.29], "film's_change": {"furthest_move": "O by 1.09 Å", "move_over_0.5_Å": "6 O, 2 In and 1 Zn", "bonds_broken": "5 In–O, 2 Mg–O and 1 Zn–O", "bonds_made": "3 In–O, 1 Mg–O and 2 Zn–O"}, "saddle": {"its_unstable_mode_moves_most": "H", "hydrogen": [{"nearest_O_Å": 2.054, "its_metals": "Zn at 1.50 Å (3 O), In at 1.92 Å (5 O)", "Bader_charge_e": -0.39}], "atoms_within_3.5_Å_of_the_moving_H_xyz": "H 0.00 0.00 0.00; Zn -0.61 1.36 0.04; In 0.73 -1.28 -1.24; O 0.22 -1.90 0.73; Zn -0.83 -0.65 2.01; O 0.85 0.50 -2.34; O -1.13 1.27 2.07; O 0.56 2.89 -0.33; O -2.44 -1.44 1.03; O 2.85 -0.87 -0.69; O -2.23 2.24 -0.40; Zn 1.47 -2.22 2.21; Zn -1.22 -3.18 0.75", "imaginary_wavenumber_cm⁻¹": 462}, "end": {"hydrogen_is": "H on metal", "hydrogen": [{"nearest_O_Å": 2.531, "its_metals": "Zn at 1.59 Å (3 O), In at 2.08 Å (5 O)", "Bader_charge_e": -0.44}]}, "end_over_the_start_eV": {"r²SCAN": 0.17, "HSE06": 0.05, "DD-PBE0": 0.03, "HISS": -0.13, "HSE06, relaxed": 0.05}, "barrier_eV": {"r²SCAN": 0.72, "HSE06": 0.61, "DD-PBE0": 0.59, "HISS": 0.43, "HSE06, relaxed": 0.61}, "barrier's_range_across_methods": {"eV": 0.29, "percent_of_their_mean": 49}, "zero-point_change_eV": 0.09, "rates": {"100 °C": {"prefactor_THz": 0.65, "log10_of_the_rate_per_second": {"r²SCAN": 2.1, "HSE06": 3.6, "DD-PBE0": 3.8, "HISS": 6.0, "HSE06, relaxed": 3.6}, "range_in_decades": 3.9, "H's_rate_over_D's": 1.1}, "250 °C": {"prefactor_THz": 1.2, "log10_of_the_rate_per_second": {"r²SCAN": 5.1, "HSE06": 6.2, "DD-PBE0": 6.4, "HISS": 7.9, "HSE06, relaxed": 6.2}, "range_in_decades": 2.8, "H's_rate_over_D's": 1.1}, "400 °C": {"prefactor_THz": 1.7, "log10_of_the_rate_per_second": {"r²SCAN": 6.8, "HSE06": 7.7, "DD-PBE0": 7.8, "HISS": 9.0, "HSE06, relaxed": 7.7}, "range_in_decades": 2.2, "H's_rate_over_D's": 1.2}}}, {"hop": "H moves among the metals", "saddles_on_the_way": 1, "H_moves_Å": [2.65], "film's_change": {"furthest_move": "O by 2.60 Å", "move_over_0.5_Å": "8 O, 3 In and 2 Zn", "bonds_broken": "6 In–O, 3 Mg–O and 1 Zn–O", "bonds_made": "5 In–O, 1 Mg–O and 3 Zn–O"}, "saddle": {"its_unstable_mode_moves_most": "O", "hydrogen": [{"nearest_O_Å": 2.399, "its_metals": "Zn at 1.61 Å (3 O), Mg at 1.90 Å (4 O), Mg at 2.06 Å (4 O)", "Bader_charge_e": -0.61}], "moving_O's_metals": "Zn at 1.89 Å (4 O), In at 2.09 Å (6 O)", "atoms_within_3.5_Å_of_the_moving_O_xyz": "O 0.00 0.00 0.00; Zn 1.22 0.68 -1.28; In -0.54 -1.75 -1.01; H -1.35 1.31 -1.94; Mg -1.75 2.09 -0.08; O -1.61 1.33 1.83; O -2.29 -1.82 0.15; In -0.29 0.10 2.91; O 0.76 -0.95 -2.71; O 1.60 -2.61 0.14; O 3.04 0.54 -0.40; In -3.04 -0.26 1.37; Zn -2.64 0.38 -2.15", "imaginary_wavenumber_cm⁻¹": 81}, "end": {"hydrogen_is": "H on metal", "hydrogen": [{"nearest_O_Å": 2.505, "its_metals": "Zn at 1.66 Å (3 O), Mg at 2.04 Å (4 O), Mg at 2.11 Å (4 O)", "Bader_charge_e": -0.61}]}, "end_over_the_start_eV": {"r²SCAN": 0.49, "HSE06": 0.48, "DD-PBE0": 0.49, "HISS": 0.62, "HSE06, relaxed": 0.45}, "barrier_eV": {"r²SCAN": 0.73, "HSE06": 0.68, "DD-PBE0": 0.7, "HISS": 0.76, "HSE06, relaxed": 0.66}, "barrier's_range_across_methods": {"eV": 0.1, "percent_of_their_mean": 14}, "zero-point_change_eV": -0.01, "rates": {"100 °C": {"prefactor_THz": 200.0, "log10_of_the_rate_per_second": {"r²SCAN": 4.4, "HSE06": 5.1, "DD-PBE0": 4.9, "HISS": 4.0, "HSE06, relaxed": 5.3}, "range_in_decades": 1.4, "H's_rate_over_D's": 0.8}, "250 °C": {"prefactor_THz": 230.0, "log10_of_the_rate_per_second": {"r²SCAN": 7.3, "HSE06": 7.8, "DD-PBE0": 7.7, "HISS": 7.0, "HSE06, relaxed": 8.0}, "range_in_decades": 1.0, "H's_rate_over_D's": 0.9}, "400 °C": {"prefactor_THz": 260.0, "log10_of_the_rate_per_second": {"r²SCAN": 8.9, "HSE06": 9.3, "DD-PBE0": 9.2, "HISS": 8.7, "HSE06, relaxed": 9.4}, "range_in_decades": 0.8, "H's_rate_over_D's": 0.9}}}]}], "note_on_the_runs": "A run of rough relaxations has up to four, with the time of all and the steps of the longest.", "run_times": ["rough r²SCAN relaxations of a search, in our DFT code, 22 runs (163 atoms): 214 to 2,087 s each on 4 vCPUs (AMD EPYC, AMD EPYC 9755, Intel Xeon).", "rough r²SCAN bands, with their saddles and descents, in our DFT code, 52 runs (163 atoms): 158 to 7,104 s each on 4 vCPUs (AMD EPYC, AMD EPYC 9755, Intel Xeon).", "r²SCAN saddle search and single point, in our DFT code, 6 runs (163 atoms): 211 to 1,563 s each on 8 vCPUs (AMD EPYC, Intel Xeon).", "single points in HSE06, DD-PBE0, HISS, with the search for lower states, in our DFT code, 7 runs (163 atoms): 717 to 969 s each on 16 vCPUs (AMD EPYC, Intel Xeon).", "HSE06 saddle search and single point, in our DFT code, 3 runs (163 atoms): 575 to 650 s each on 16 vCPUs (AMD EPYC).", "r²SCAN relaxation and single point, in our DFT code, 5 runs (163 atoms): 177 to 301 s each on 8 vCPUs (AMD EPYC, Intel Xeon).", "single points in HSE06, DD-PBE0, HISS, with the search for lower states, in our DFT code, 3 runs (163 atoms): 41 to 61 s each on one H100.", "HSE06 relaxation and single point, in our DFT code, 3 runs (163 atoms): 366 to 416 s each on 16 vCPUs (AMD EPYC).", "the whole cell's rough r²SCAN force constants, by finite differences, in our DFT code, 7 runs (163 atoms): 185 to 212 s each on one H100.", "HSE06 saddle search and single point, in our DFT code, 2 runs (163 atoms): 33 to 40 s each on one H100.", "HSE06 relaxation and single point, in our DFT code, 2 runs (163 atoms): 23 to 26 s each on one H100."]}